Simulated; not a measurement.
{"material": "ScCo on 3C-SiC(110)", "family": "contacts to silicon carbide", "design": {"semiconductor": "3C-SiC", "face": "(110)", "contact": "ScCo"}, "name": "ScCo on 3C-SiC(110)", "semiconductor": "3C-SiC", "semiconductor_face": "(110)", "contact": "ScCo", "contact_structure": "relaxed from COD 1523971", "contact_space_group": "Pm-3m", "spin": "none, so any magnetic order is left out", "terminating_element": null, "segregated_element": null, "method": "Periodic cells of alternating semiconductor and contact, each with two interfaces and its own orientation of the contact, which takes the strain. The learned potential PET-MAD chose each cell's endings and arrangement. Our DFT code then relaxed all but the semiconductor's middle in r²SCAN (PAW, 480 eV). A barrier joins r²SCAN's Fermi level to the bulk's HSE06 band edges through the electrostatic potential in that middle, with spin–orbit coupling in the valence edge. It and the interface energy are means of the cell's two interfaces. The interface energy is against the bulk semiconductor and the strained contact, whose strain energy is the learned potential's, at the chemical potentials given, which are in the middle of any range that is left free, and against the pure element for any added atoms. That with no reservoir has each cell at the potentials that favour it least, of those that the two crystals allow. A relaxation has settled once its forces are under 0.12 eV/Å and the next step promises under 0.03 eV, or once they are under 0.35 eV/Å and two steps have gained under 0.03 eV.", "check_against_measurements": {"summary": "This method failed its comparison with measurements on such contacts. Against 8 published barriers of cleanly laid or reacted contacts on bare 6H-SiC, it was 0.39 eV off (root mean square), and 0.18 eV too high on average. Seven more, on oxygen-covered 3C-SiC, were 0.71 eV too low. Over all 15, the difference between two contacts was 0.51 eV off, which is worse than the 0.41 eV of predicting none, and had the right sign in only 12 of 23 pairs that differ by 0.2 eV or more. Most compounds, and interface energies, are unchecked. The calculated gaps are 0.11 to 0.14 eV under the measured ones in Hara's thesis (Kyoto University). So these values are this method's, and aren't known to be a real contact's.", "properties": {}}, "notes": ["with one cell, the barrier is that of the arrangement found, and another search could give a different one", "every interface is clean and at 0 K; the search lets the outer 3 to 4 Å of each crystal mix, which for a reactive metal can take up most or all of the contact, as that may be only 11 Å thick", "the search is short and can miss the lowest arrangement, and the barriers have no image lowering or band bending", "the k-mesh is shifted to leave out the zone's centre, so states at a band's very edge aren't sampled; a negative barrier means that the Fermi level lies in the band, and its size is rough", "VASP supplied the band edges' small steps from the k-mesh to the true extrema, and the spin–orbit shift"], "electron_barrier_eV": 0.34, "hole_barrier_eV": 1.88, "hse06_band_gap_eV": 2.22, "interface_energy_J_per_m2": 1.02, "interface_energy_with_no_reservoir_J_per_m2": 1.02, "values_are": "means over the cells", "cells_without_a_result": 0, "barrier_standard_error_eV": 0.27, "barrier_standard_error_is": "from the 0.27 eV by which such a contact's cells usually scatter", "chemical_potentials_against_the_elements_eV": {"Si": -0.36, "C": -0.36, "Sc": -0.32, "Co": -0.32}, "cells": [{"contact_face": "(110)", "contact_strains_percent": [-1.9, -1.9], "area_angstrom2": 26.8, "formula": "C24Co12Sc12Si24", "electron_barrier_eV": 0.34, "hole_barrier_eV": 1.88, "interface_energy_J_per_m2": 1.02, "k_mesh": [6, 6, 1], "largest_force_eV_per_angstrom": 0.06, "relaxation_settled": true, "thickest_mixed_layer_angstrom": 0.0, "contact_atoms": 24, "contact_atoms_over_3.6_angstrom_from_the_semiconductors": 16, "structure_from_the_learned_potential": {"lattice_angstrom": [[3.079, 4.354, 0.0], [-3.079, 4.354, 0.0], [1.537, -0.008, 31.325]], "species": ["Sc", "Sc", "Co", "Co", "Co", "Co", "Sc", "Sc", "C", "C", "Si", "Si", "Si", "Si", "C", "C", "Si", "C", "Si", "C", "Si", "C", "Si", "C", "Si", "C", "Si", "C", "Si", "C", "Si", "C", "Si", "C", "Si", "C", "Si", "C", "Si", "C", "Si", "C", "Si", "C", "Si", "C", "Si", "C", "C", "C", "Si", "Si", "Si", "Si", "C", "C", "Sc", "Sc", "Co", "Co", "Co", "Co", "Sc", "Sc", "Co", "Co", "Sc", "Sc", "Co", "Co", "Sc", "Sc"], "cartesian_positions_angstrom": [[1.542, 2.238, -12.389], [-1.536, 2.238, -12.389], [0.001, 4.429, -12.286], [0.001, 0.076, -12.286], [-0.0, 6.51, -10.185], [-0.0, 2.157, -10.185], [1.539, 4.37, -10.082], [-1.54, 4.37, -10.082], [-0.0, 3.302, -8.475], [0.0, 7.656, -8.476], [-1.538, 2.202, -8.399], [1.54, 2.203, -8.399], [0.0, 4.35, -6.942], [0.0, -0.004, -6.942], [-1.539, 5.421, -6.92], [1.54, 5.421, -6.92], [-1.539, 6.531, -5.377], [0.0, 7.619, -5.4], [-1.539, 2.177, -5.377], [0.0, 3.265, -5.4], [-3.079, 4.354, -3.848], [-1.539, 5.442, -3.848], [0.0, 4.354, -3.848], [1.539, 5.442, -3.848], [-1.539, 6.531, -2.309], [0.0, 7.619, -2.309], [-1.539, 2.177, -2.309], [0.0, 3.265, -2.309], [-3.079, 4.354, -0.77], [-1.539, 5.442, -0.77], [0.0, 4.354, -0.77], [1.539, 5.442, -0.77], [-1.539, 6.531, 0.77], [0.0, 7.619, 0.77], [-1.539, 2.177, 0.77], [0.0, 3.265, 0.77], [-3.079, 4.354, 2.309], [-1.539, 5.442, 2.309], [0.0, 4.354, 2.309], [1.539, 5.442, 2.309], [-1.539, 6.531, 3.848], [0.0, 7.619, 3.848], [-1.539, 2.177, 3.848], [0.0, 3.265, 3.848], [-3.079, 4.354, 5.378], [-1.54, 5.442, 5.399], [-0.0, 4.354, 5.378], [1.539, 5.442, 5.399], [-0.001, 7.596, 6.919], [-0.001, 3.242, 6.919], [1.539, 2.171, 6.944], [-1.54, 2.171, 6.944], [-0.0, 4.376, 8.4], [-0.0, 0.022, 8.4], [-1.54, 5.475, 8.476], [1.538, 5.475, 8.476], [-0.002, 6.543, 10.086], [-0.002, 2.189, 10.086], [-1.54, 4.328, 10.185], [1.539, 4.328, 10.185], [1.538, 2.247, 12.285], [-1.54, 2.247, 12.285], [0.001, 4.408, 12.39], [0.001, 0.055, 12.39], [-1.54, 4.432, 14.574], [1.538, 4.432, 14.574], [-0.001, 6.601, 14.556], [-0.001, 2.247, 14.556], [-1.54, 2.253, 16.749], [1.538, 2.253, 16.749], [-0.002, 4.423, 16.77], [-0.002, 0.069, 16.77]]}, "structure_relaxed_in_r2scan": {"lattice_angstrom": [[3.079, 4.354, 0.0], [-3.079, 4.354, 0.0], [1.535, -0.016, 31.322]], "species": ["Sc", "Sc", "Co", "Co", "Co", "Co", "Sc", "Sc", "C", "C", "Si", "Si", "Si", "Si", "C", "C", "Si", "C", "Si", "C", "Si", "C", "Si", "C", "Si", "C", "Si", "C", "Si", "C", "Si", "C", "Si", "C", "Si", "C", "Si", "C", "Si", "C", "Si", "C", "Si", "C", "Si", "C", "Si", "C", "C", "C", "Si", "Si", "Si", "Si", "C", "C", "Sc", "Sc", "Co", "Co", "Co", "Co", "Sc", "Sc", "Co", "Co", "Sc", "Sc", "Co", "Co", "Sc", "Sc"], "cartesian_positions_angstrom": [[1.542, 2.254, -12.373], [-1.537, 2.254, -12.373], [0.002, 4.442, -12.301], [0.002, 0.089, -12.301], [0.002, 6.495, -10.189], [0.002, 2.141, -10.189], [1.541, 4.376, -10.083], [-1.538, 4.376, -10.083], [0.002, 3.303, -8.48], [0.002, 7.657, -8.48], [-1.538, 2.199, -8.397], [1.541, 2.199, -8.397], [0.002, 4.352, -6.951], [0.001, -0.002, -6.951], [-1.538, 5.423, -6.907], [1.541, 5.423, -6.906], [-1.537, 6.536, -5.38], [0.002, 7.621, -5.395], [-1.537, 2.182, -5.38], [0.002, 3.267, -5.395], [-3.079, 4.354, -3.848], [-1.539, 5.442, -3.848], [0.0, 4.354, -3.848], [1.539, 5.442, -3.848], [-1.539, 6.531, -2.309], [0.0, 7.619, -2.309], [-1.539, 2.177, -2.309], [0.0, 3.265, -2.309], [-3.079, 4.354, -0.77], [-1.539, 5.442, -0.77], [0.0, 4.354, -0.77], [1.539, 5.442, -0.77], [-1.539, 6.531, 0.77], [0.0, 7.619, 0.77], [-1.539, 2.177, 0.77], [0.0, 3.265, 0.77], [-3.079, 4.354, 2.309], [-1.539, 5.442, 2.309], [0.0, 4.354, 2.309], [1.539, 5.442, 2.309], [-1.539, 6.531, 3.848], [0.0, 7.619, 3.848], [-1.539, 2.177, 3.848], [0.0, 3.265, 3.848], [-3.079, 4.357, 5.382], [-1.54, 5.443, 5.396], [-0.0, 4.357, 5.382], [1.539, 5.443, 5.396], [-0.001, 7.598, 6.91], [-0.0, 3.243, 6.91], [1.539, 2.172, 6.954], [-1.54, 2.172, 6.954], [-0.001, 4.373, 8.4], [-0.001, 0.019, 8.4], [-1.54, 5.477, 8.483], [1.538, 5.477, 8.483], [-0.001, 6.549, 10.087], [-0.001, 2.195, 10.087], [-1.54, 4.314, 10.193], [1.538, 4.314, 10.193], [1.538, 2.258, 12.305], [-1.54, 2.258, 12.305], [-0.001, 4.422, 12.377], [-0.001, 0.069, 12.377], [-1.54, 4.445, 14.569], [1.538, 4.445, 14.569], [-0.001, 6.616, 14.556], [-0.001, 2.262, 14.556], [-1.54, 2.266, 16.757], [1.538, 2.266, 16.757], [-0.001, 4.436, 16.771], [-0.001, 0.083, 16.771]]}}], "run_times": ["structure search with the learned potential PET-MAD, 2 runs (72 to 114 atoms): 362 to 528 s each on 16 vCPUs (AMD EPYC, Intel Xeon).", "r²SCAN relaxation in our DFT code (72 atoms): 49 s on 16 vCPUs (AMD EPYC).", "r²SCAN single point in our DFT code (72 atoms): 117 s on 16 vCPUs (AMD EPYC)."]}